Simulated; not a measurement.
{"formula": "Cs2KCeF6", "space_group": "Fm-3m", "property": "refractive index and optical absorption", "method": {"name": "r²SCAN+U by independent particles, moved to HSE06's gap, without excitons, local fields, phonons or spin–orbit coupling", "program": "dft", "known_error": "We have no test on magnets, and in our tests on 54 other crystals with direct gaps over 1.2 eV, it missed the refractive index measured below the gap by 3% on average."}, "notes": ["In a magnet one shift for all transitions is crude, and those within an ion's own shell, which colour many such crystals, are missing. r²SCAN+U misplaces the f levels of Ce, so the transitions from or to them are unreliable.", "Spin–orbit coupling, which is left out, splits a partly filled f shell, and may change the gap and this spectrum markedly.", "The onsets share the error of HSE06's gap. We have no test on such magnets, and in our tests on 44 magnetic insulators of 3d metals HSE06 missed the measured gap by 0.7 eV on average.", "The remaining notes are on the crystal's structure and ground state.", "In our tests on UO₂, CeO₂ and CeF₃, the gap in r²SCAN+U was about 1 to 3 eV too narrow (against the measured gaps in Chen and Kaltsoyannis, J. Phys. Chem. C 126, 11426, 2022; Lukens et al., Chemical Science, 2023; and Itoh et al., Journal of Luminescence, 2009).", "r²SCAN+U can choose the wrong magnetic order, or give one to a crystal that really has none."], "caution": "The crystal's structure or ground state is in some doubt; see the notes after the results.", "values": {"refractive_index_at_long_wavelengths": 1.47, "electronic_permittivity": 2.17, "refractive_index_at_589_nm": 1.48, "abbe_number": 75, "onset_of_direct_absorption_at_1_per_μm_eV": 5.21, "onset_above_band_gap_eV": 1.52, "onset_of_direct_absorption_at_10_per_μm_eV": 5.32, "direct_absorption_at_589_nm_per_μm": 0, "efficiency_of_an_ideal_solar_cell_0.5_μm_thick_by_direct_absorption_percent": 0.0}, "structure": {"cell": {"a": 9.658}, "sites": [["Cs", "8c", 0.25, 0.25, 0.25], ["K", "4a", 0, 0, 0], ["Ce", "4b", 0.5, 0.5, 0.5], ["F", "24e", 0.2633, 0, 0]], "relaxed_in": "r²SCAN+U (U = 1 eV on Ce)", "starting_structure": "a calculated one from the Materials Project"}, "ground_state": {"method": "r²SCAN+U", "program": "dft", "energy_above_hull_meV_per_atom": 12, "magnetic_order": "ferromagnetic", "kind_of_order_is_decided_in_this_method": false}, "notes_on_the_results": {"notes": ["Every transition is moved up by 1.42 eV, which makes the least direct gap 3.69 eV, as in HSE06. That is also its band gap.", "The transition across r²SCAN+U's least direct gap, at Γ, is forbidden or nearly so: its Kane energy 2|p|²/m is under 0.01 eV. No transition at that point up to 3.0 eV higher has a mean Kane energy of 1 eV.", "Direct absorption that is under 1 per μm, but can still matter in a thick piece, begins at the least direct gap of 3.69 eV.", "Up to 11 eV, the mean ε₂, smoothed by 0.1 eV, has peaks of 0.41 at 5.4 eV and 1.1 at 9.6 eV.", "The remaining notes are on the crystal's structure and ground state.", "Another structure of this formula, one from Alexandria in space group P-1, lies 10 meV per atom below the crystal.", "The magnetic order is undecided, since the lowest states are too close to rank with confidence."]}, "run_times": {"this_property": ["HSE06 single point with band energies (10 atoms, 3×3×3 k-mesh, bands at 3 k-points, spin-polarised): 1.7 min on 16 vCPUs (Intel Xeon).", "r²SCAN+U single point with independent-particle optics, 2 runs (10 atoms, 6×6×6 k-mesh, spin-polarised): 47 s (1 k-point for the optics, 30 empty bands) and 7.3 min (55 empty bands, k·p interpolation between the k-points) on 4 vCPUs (Intel Xeon).", "Together these used 59 vCPU-minutes."]}}